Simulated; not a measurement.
{"material": "Rh(001) on IrO₂(101) (rutile structure)", "family": "metal films on metallic oxides", "design": {"metal": "Rh(001)", "substrate": "IrO2(101)"}, "interface": "Rh(001) on IrO₂(101) (rutile structure)", "metal_structure": "fcc", "model": "A clean film on a clean face, at 0 K. It is strained to a common cell with at least six of its atoms to a layer, and never to a smaller one or a multiple of that, even where the two lattices match, so it usually meets the face at many different sites. The work of adhesion is the work to part them, or twice the metal's surface energy if that is less. The contact angle follows from it by the Young–Dupré equation.", "method": "r²SCAN+rVV10 with PAW at 450 eV, in the DFT code. The learned potential PET-MAD searched for the face's reconstruction and the film's placing, and DFT relaxed the lowest that it found, with the ceramic's lower half held and the film's outer layers rigid. There is no dipole correction. Each material's crystal and surface energy, and an insulator's band edges, were calculated once beforehand, and aren't among this design's timed runs.", "check_against_measurements": {"summary": "No measurement of wetting was found for these crystals, so the values are unchecked. On insulating oxides and halides, the same method's changes were 0.73 J/m² off, against 0.84 for predicting none.", "properties": {}}, "known_limit": "There is no Hubbard U, and no spin unless the metal is a magnet, so the oxide's metal ions at the cut face may be poorly described.", "work_of_adhesion_J_per_m2": 3.39, "work_to_part_J_per_m2": 3.39, "work_to_part_before_sides_relax_J_per_m2": 4.09, "work_to_part_by_PET_MAD_J_per_m2": 2.83, "given_back_as_sides_relax_J_per_m2": {"film": 0.19, "ceramic": 0.51}, "contact_angle_degrees": 84, "metal_surface_energy_J_per_m2": 3.08, "ceramic_surface_energy_mean_of_both_faces_J_per_m2": 2.29, "first_layer_above_highest_ceramic_atom_angstrom": 1.53, "first_layer_to_nearest_ceramic_atom": {"Rh–O": {"least_angstrom": 1.91, "mean_angstrom": 2.09, "film_atoms": 10, "film_atoms_near_the_least": 8, "near_means_within_angstrom": 0.35}, "Rh–Ir": {"least_angstrom": 2.59, "mean_angstrom": 2.79, "film_atoms": 10, "film_atoms_near_the_least": 8, "near_means_within_angstrom": 0.35}}, "in_the_top_angstrom_of_a_cell_of_the_bare_face": "2 O and 2 Ir", "area_angstrom2": 73.5, "film_principal_strains": [0.0222, 0.002], "angle_as_laid_between_film_shortest_in_plane_bond_and_face_shortest_repeat_degrees": 0.0, "k_mesh": [5, 2, 1], "crystals": ["IrO₂ is indexed in P42/mnm, with a = 4.473 Å, c = 3.159 Å, as DFT relaxed it. It started from the Crystallography Open Database's entry 2101854, which PET-MAD relaxed first."], "structure_relaxed_by_PET_MAD": {"cell_angstrom": [[-5.476, 0.0, 0.0], [0.0, -13.419, 0.0], [0.0, 0.0, 27.581]], "elements": ["O", "O", "O", "O", "O", "O", "Ir", "Ir", "Ir", "Ir", "Ir", "Ir", "O", "O", "O", "O", "O", "O", "O", "O", "O", "O", "O", "O", "Ir", "Ir", "Ir", "Ir", "Ir", "Ir", "O", "O", "O", "O", "O", "O", "O", "O", "O", "O", "O", "O", "Ir", "Ir", "Ir", "Ir", "Ir", "Ir", "O", "O", "O", "O", "O", "O", "O", "O", "O", "O", "O", "O", "Ir", "Ir", "Ir", "Ir", "Ir", "Ir", "O", "O", "O", "O", "O", "O", "Rh", "Rh", "Rh", "Rh", "Rh", "Rh", "Rh", "Rh", "Rh", "Rh", "Rh", "Rh", "Rh", "Rh", "Rh", "Rh", "Rh", "Rh", "Rh", "Rh", "Rh", "Rh", "Rh", "Rh", "Rh", "Rh", "Rh", "Rh", "Rh", "Rh", "Rh", "Rh", "Rh", "Rh", "Rh", "Rh", "Rh", "Rh", "Rh", "Rh"], "positions_angstrom": [[-4.79, -5.831, 5.5], [-4.79, -1.358, 5.5], [-4.79, -10.304, 5.5], [-2.052, -5.352, 5.5], [-2.052, -0.879, 5.5], [-2.052, -9.825, 5.5], [-3.577, -9.051, 6.265], [-3.577, -4.578, 6.265], [-3.577, -0.105, 6.265], [-0.839, -6.605, 6.265], [-0.839, -2.132, 6.265], [-0.839, -11.079, 6.265], [-2.476, -7.586, 7.021], [-2.476, -3.113, 7.021], [-2.476, -12.059, 7.021], [-5.214, -8.07, 7.021], [-5.214, -3.597, 7.021], [-5.214, -12.544, 7.021], [-1.123, -5.862, 8.056], [-1.123, -1.388, 8.056], [-1.123, -10.335, 8.056], [-3.861, -5.322, 8.056], [-3.861, -0.848, 8.056], [-3.861, -9.795, 8.056], [-5.468, -8.925, 8.81], [-5.468, -4.452, 8.81], [-5.468, -13.399, 8.81], [-2.73, -6.731, 8.81], [-2.73, -2.258, 8.81], [-2.73, -11.204, 8.81], [-4.339, -7.565, 9.618], [-4.339, -3.092, 9.618], [-4.339, -12.038, 9.618], [-1.601, -8.091, 9.618], [-1.601, -3.618, 9.618], [-1.601, -12.564, 9.618], [-2.924, -5.869, 10.611], [-2.931, -1.383, 10.615], [-2.933, -10.348, 10.62], [-0.185, -5.314, 10.612], [-0.195, -0.835, 10.621], [-0.193, -9.8, 10.615], [-1.81, -8.962, 11.413], [-1.807, -4.466, 11.401], [-1.81, -0.0, 11.424], [-4.545, -6.715, 11.4], [-4.547, -2.22, 11.413], [-4.548, -11.181, 11.423], [-0.709, -7.542, 12.144], [-0.701, -3.051, 12.181], [-0.704, -12.008, 12.193], [-3.44, -8.131, 12.181], [-3.447, -3.64, 12.145], [-3.442, -12.592, 12.194], [-4.713, -5.883, 13.202], [-4.749, -1.383, 13.238], [-4.753, -10.335, 13.234], [-1.974, -5.301, 13.203], [-2.013, -0.848, 13.237], [-2.013, -9.801, 13.238], [-3.605, -8.95, 14.07], [-3.595, -4.515, 14.002], [-3.633, -13.426, 14.064], [-0.856, -6.669, 13.999], [-0.866, -2.233, 14.066], [-0.896, -11.176, 14.061], [-2.51, -7.424, 14.766], [-2.506, -3.079, 14.675], [-2.399, -12.165, 14.902], [-5.251, -8.108, 14.674], [-5.251, -3.761, 14.765], [-5.139, -12.439, 14.899], [-5.294, -21.675, 16.583], [-5.704, -19.036, 16.242], [-5.28, -16.352, 16.542], [-5.287, -13.843, 16.288], [-5.254, -24.339, 16.396], [-8.02, -21.665, 16.546], [-8.442, -18.985, 16.247], [-8.032, -16.338, 16.581], [-7.989, -13.678, 16.398], [-8.025, -24.175, 16.287], [-6.665, -23.06, 18.32], [-6.687, -20.307, 18.318], [-6.695, -17.693, 18.344], [-6.649, -14.943, 18.319], [-6.65, -12.288, 18.285], [-3.912, -23.071, 18.318], [-3.958, -20.321, 18.344], [-3.948, -17.705, 18.317], [-3.926, -14.953, 18.32], [-3.912, -12.305, 18.284], [-5.301, -21.691, 20.187], [-5.301, -19.008, 20.187], [-5.301, -16.324, 20.187], [-5.301, -13.64, 20.187], [-5.301, -24.375, 20.187], [-8.039, -21.691, 20.187], [-8.039, -19.008, 20.187], [-8.039, -16.324, 20.187], [-8.039, -13.64, 20.187], [-8.039, -24.375, 20.187], [-6.67, -23.033, 22.081], [-6.67, -20.35, 22.081], [-6.67, -17.666, 22.081], [-6.67, -14.982, 22.081], [-6.67, -12.298, 22.081], [-3.932, -23.033, 22.081], [-3.932, -20.35, 22.081], [-3.932, -17.666, 22.081], [-3.932, -14.982, 22.081], [-3.932, -12.298, 22.081]]}, "structure_relaxed_by_DFT": {"cell_angstrom": [[-5.476, 0.0, 0.0], [0.0, -13.419, 0.0], [0.0, 0.0, 27.581]], "elements": ["O", "O", "O", "O", "O", "O", "Ir", "Ir", "Ir", "Ir", "Ir", "Ir", "O", "O", "O", "O", "O", "O", "O", "O", "O", "O", "O", "O", "Ir", "Ir", "Ir", "Ir", "Ir", "Ir", "O", "O", "O", "O", "O", "O", "O", "O", "O", "O", "O", "O", "Ir", "Ir", "Ir", "Ir", "Ir", "Ir", "O", "O", "O", "O", "O", "O", "O", "O", "O", "O", "O", "O", "Ir", "Ir", "Ir", "Ir", "Ir", "Ir", "O", "O", "O", "O", "O", "O", "Rh", "Rh", "Rh", "Rh", "Rh", "Rh", "Rh", "Rh", "Rh", "Rh", "Rh", "Rh", "Rh", "Rh", "Rh", "Rh", "Rh", "Rh", "Rh", "Rh", "Rh", "Rh", "Rh", "Rh", "Rh", "Rh", "Rh", "Rh", "Rh", "Rh", "Rh", "Rh", "Rh", "Rh", "Rh", "Rh", "Rh", "Rh", "Rh", "Rh"], "positions_angstrom": [[-4.79, -5.831, 5.5], [-4.79, -1.358, 5.5], [-4.79, -10.304, 5.5], [-2.052, -5.352, 5.5], [-2.052, -0.879, 5.5], [-2.052, -9.825, 5.5], [-3.577, -9.051, 6.265], [-3.577, -4.578, 6.265], [-3.577, -0.105, 6.265], [-0.839, -6.605, 6.265], [-0.839, -2.132, 6.265], [-0.839, -11.079, 6.265], [-2.476, -7.586, 7.021], [-2.476, -3.113, 7.021], [-2.476, -12.059, 7.021], [-5.214, -8.07, 7.021], [-5.214, -3.597, 7.021], [-5.214, -12.544, 7.021], [-1.123, -5.862, 8.056], [-1.123, -1.388, 8.056], [-1.123, -10.335, 8.056], [-3.861, -5.322, 8.056], [-3.861, -0.848, 8.056], [-3.861, -9.795, 8.056], [-5.468, -8.925, 8.81], [-5.468, -4.452, 8.81], [-5.468, -13.399, 8.81], [-2.73, -6.731, 8.81], [-2.73, -2.258, 8.81], [-2.73, -11.204, 8.81], [-4.339, -7.565, 9.618], [-4.339, -3.092, 9.618], [-4.339, -12.038, 9.618], [-1.601, -8.091, 9.618], [-1.601, -3.618, 9.618], [-1.601, -12.564, 9.618], [-2.92, -5.88, 10.613], [-2.93, -1.394, 10.609], [-2.931, -10.351, 10.61], [-0.182, -5.303, 10.613], [-0.193, -0.833, 10.61], [-0.192, -9.789, 10.609], [-1.81, -8.959, 11.404], [-1.814, -4.468, 11.396], [-1.811, -0.0, 11.406], [-4.552, -6.716, 11.395], [-4.548, -2.224, 11.404], [-4.55, -11.184, 11.406], [-0.726, -7.527, 12.134], [-0.728, -3.031, 12.156], [-0.696, -12.022, 12.173], [-3.466, -8.152, 12.155], [-3.464, -3.657, 12.134], [-3.434, -12.581, 12.172], [-4.719, -5.906, 13.193], [-4.75, -1.394, 13.212], [-4.751, -10.356, 13.206], [-1.981, -5.277, 13.193], [-2.012, -0.828, 13.207], [-2.014, -9.791, 13.211], [-3.634, -8.949, 14.001], [-3.613, -4.524, 13.997], [-3.642, -13.427, 14.031], [-0.875, -6.659, 13.996], [-0.895, -2.235, 14.002], [-0.903, -11.174, 14.03], [-2.548, -7.421, 14.72], [-2.566, -3.026, 14.628], [-2.413, -12.142, 14.867], [-5.304, -8.155, 14.628], [-5.288, -3.764, 14.723], [-5.15, -12.458, 14.867], [-5.286, -21.694, 16.531], [-5.541, -19.031, 16.225], [-5.284, -16.317, 16.488], [-5.274, -13.79, 16.342], [-5.22, -24.32, 16.379], [-8.022, -21.696, 16.49], [-8.278, -18.982, 16.228], [-8.025, -16.319, 16.53], [-7.959, -13.693, 16.38], [-8.01, -24.226, 16.343], [-6.638, -23.066, 18.287], [-6.665, -20.321, 18.279], [-6.687, -17.692, 18.29], [-6.631, -14.962, 18.3], [-6.634, -12.288, 18.26], [-3.893, -23.051, 18.3], [-3.949, -20.32, 18.29], [-3.928, -17.691, 18.28], [-3.9, -14.947, 18.287], [-3.896, -12.304, 18.261], [-5.276, -21.69, 20.142], [-5.276, -19.006, 20.142], [-5.276, -16.322, 20.142], [-5.276, -13.638, 20.142], [-5.276, -24.374, 20.142], [-8.015, -21.69, 20.142], [-8.015, -19.006, 20.142], [-8.015, -16.322, 20.142], [-8.015, -13.638, 20.142], [-8.015, -24.374, 20.142], [-6.646, -23.032, 22.037], [-6.646, -20.348, 22.037], [-6.646, -17.664, 22.037], [-6.646, -14.98, 22.037], [-6.646, -12.296, 22.037], [-3.907, -23.032, 22.037], [-3.907, -20.348, 22.037], [-3.907, -17.664, 22.037], [-3.907, -14.98, 22.037], [-3.907, -12.296, 22.037]]}, "run_times": ["search of a film's placings with PET-MAD (112 atoms): 84 s on 16 vCPUs (AMD EPYC).", "r²SCAN+rVV10 relaxation of a slab, 5 runs (40 to 112 atoms): 26 to 584 s each on 16 vCPUs (AMD EPYC, Intel Xeon)."]}